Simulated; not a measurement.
{"material": "rutile TiO₂ with 1 Sn for Ti in 8 formula units, as a (101) film clamped to the lattice of RuO₂", "wanted": "its permittivity, soft modes and gap, as a capacitor's dielectric", "series": ["rutile TiO₂ with 1 M for Ti in 8 formula units, as a (101) film clamped to the lattice of RuO₂: M changes", "rutile TiO₂ with 1 Sn for Ti in 8 formula units, as a (hkl) film clamped to the lattice of RuO₂: the film's plane changes", "rutile TiO₂ with 1 Sn for Ti in 8 formula units, as a (101) film clamped to the lattice of an electrode: the electrode changes"], "method": "Plane-wave PAW DFT in VASP 6.6.1 (a patched build, r10), at 0 K and without spin, in a neutral periodic cell, Ti₇SnO₁₆. It has a cutoff of 600 eV, mostly the GW potentials, a correction for Pulay stress, and 16 k-points, moved a quarter of a step off Γ. The learned potential PET-MAD searched for distortions from 33 shaken starts, and PBEsol relaxed its lowest 2 minima and went on from the lowest. Each functional relaxed the atoms and the lattice itself, and went on downhill wherever a vibration at Γ was unstable, alone or with a strain, whose stiffness was taken from the learned potential. So only distortions with this cell's period were tried. The film is a bulk cell with no surfaces, which can stretch and shear out of its plane. Its strain is counted from the stress-free cell's lattice in the same functional, with the shear that its dopants' order gives it, and is positive in tension. The electrode gives only its lattice, which is relaxed in that functional without spin. The misfit is between the two crystals' lattices, each averaged to its ideal phase's symmetry. Force constants are by central differences: along all 69 directions in PBEsol, and along the soft and polar ones (16 in r²SCAN+rVV10 and 17 in the LDA) in the others, with PBEsol's between the rest. Optical permittivities and Born charges are by perturbation theory, which VASP doesn't have for meta-GGAs. So each permittivity that is labelled r²SCAN+rVV10 has that functional's structure and forces, but PBEsol's optical part and Born charges on that structure. For fields of 1 MV/cm, the atoms are relaxed at fixed strain under the field's forces on their zero-field Born charges, with the symmetry that the field leaves. Gaps are on a finer mesh through Γ. A hybrid's is for the r²SCAN+rVV10 structure, as PBEsol's gap there plus the hybrid's change from it on a coarse mesh. The dielectric-dependent hybrid is PBE0 with its share of exact exchange set to 1 over PBEsol's mean optical permittivity there.", "definitions": "Permittivities are relative and at fixed strain, for one domain with classical ions at 0 K, and have no part from moving walls, hopping defects or carriers. a, b and c are the conventional axes of the ideal rutile structure, as this cell deforms them. Where it shears them, values along a, b and c are along the three perpendicular directions that lie nearest to them. A mean is a third of the trace. A numerical range is for every force constant being 0.1 eV/Å² stiffer or softer, and a permittivity is given as over a value where a direction that carries a dipole is too flat to resolve. The permittivity between two fields is the change in electric displacement over the change in field, each applied to the relaxed cell. An axis's soft mode is the lowest transverse vibration that gives at least a tenth of the ions' permittivity along it, or else the one that gives most. Where several give about a tenth, a slight change in the forces can change which that is. Even with no strain, a film's plane can split equal vibrations, and so their share. A negative frequency is an imaginary one. A polar distortion is one that allows a polarisation which the ions on their ideal sites wouldn't, and may be only a dopant's off-centring. Shifts are from the nearest ideal sites, less the anions' mean shift. Their polarisation has no part from the electrons, and includes that of the atoms that move around a dopant or vacancy, which isn't ferroelectricity. Space groups hold within 0.012 Å, and coordinations are Hoppe's effective ones. A cell's framework is the bonds of the cations on Ti's sites, up to 1.3 times each one's mean length. The cell counts as its phase while it keeps most of the ideal framework's bonds, gains few others, and keeps roughly its shape, so it may be tilted, distorted, or rebuilt around a dopant.", "known_errors": ["Against measurements, where the first method is judged by marks that were set beforehand. In these checks alone, a cell with any polar distortion counts as having a 1/ε of 0, since none of the measured crystals is ferroelectric.", "1/ε of rutile, anatase, SnO₂ and GeO₂ at room temperature, in r²SCAN+rVV10, PBEsol and the LDA: 7 values are off by a mean 27%, 31% and 21%, or with signs −23%, −31% and −19% (mark 20%). That misses.", "1/ε of rutile, titanates and BaZrO₃ under 50 K, in r²SCAN+rVV10, PBEsol and the LDA: 6 values are off by a mean 32%, 49% and 31%, or with signs −27%, −49% and −2.7% (mark 20%). That misses.", "1/ε between undoped oxides or their axes, in r²SCAN+rVV10, PBEsol and the LDA: 20 changes are off by 23%, 24% and 26% of their mean size (mark 50%); the sign is right in 20, 20 and 20 of 20 (mark 80%). That passes. Scored again afterwards, with each polar cell's own permittivity: 20 changes are off by 24%, 26% and 26% of their mean size; the sign is right in 20, 19 and 20 of 20.", "1/ε with doping or alloying, in rutile, perovskites and MgO, where Al in rutile has only a sign, in r²SCAN+rVV10, PBEsol and the LDA: 7 changes are off by 132%, 122% and 136% of their mean size (mark 50%); the sign is right in 8, 5 and 7 of 10 (mark 80%). That misses. Scored again afterwards, with each polar cell's own permittivity: 7 changes are off by 62%, 72% and 63% of their mean size; the sign is right in 8, 6 and 7 of 10.", "Anatase's soft mode under strain, with no measurement on strained rutile, in r²SCAN+rVV10, PBEsol and the LDA: 3 changes are off by 113%, 121% and 62% of their mean size (mark 50%); the sign is right in 3, 3 and 3 of 3 (mark 100%). That misses.", "SrTiO₃'s permittivity between ±1 MV/cm at room temperature, from a fit that is probably extrapolated, and which of two directions in rutile a field lowers more, in r²SCAN+rVV10, PBEsol and the LDA: 1 value is off by 39%, 54% and 17%, or with signs 39%, 54% and 17% (mark 30%); the sign is right in 1, 1 and 1 of 1 (mark 100%). That misses.", "Undoped oxides' soft modes at room temperature, in r²SCAN+rVV10, PBEsol and the LDA: 11 values are off by a mean 17%, 27% and 15%, or with signs −14%, −27% and −9% (mark 15%). That misses.", "Lattice constants from rutile to RuO₂, IrO₂ and SnO₂, in r²SCAN+rVV10, PBEsol and the LDA: 6 changes are off by 10%, 17% and 16% of their mean size (mark 20%); the sign is right in 6, 6 and 6 of 6 (mark 100%). That passes.", "Undoped oxides' lattice constants at room temperature, in r²SCAN+rVV10, PBEsol and the LDA: 12 values are off by a mean 0.2%, 0.3% and 1.2%, or with signs −0.2%, −0.3% and −1.2% (mark 0.5%). That passes.", "Undoped oxides' optical permittivity, which for the first method is PBEsol's on its structure, in r²SCAN+rVV10, PBEsol and the LDA: 7 values are off by a mean 15%, 16% and 15%, or with signs 15%, 16% and 15% (mark 10%). That misses.", "Undoped oxides' gaps, mostly optical ones, in HSE06, the dielectric-dependent hybrid, r²SCAN+rVV10, PBEsol and the LDA: 18 values are off by a mean 8%, 6%, 29%, 42% and 40%, or with signs −2.6%, 3.0%, −29%, −42% and −40% (mark 10%); 11 changes are off by 38%, 20%, 38%, 48% and 43% of their mean size (mark 50%); the sign is right in 10, 11, 10, 9 and 10 of 11 (mark 80%). That passes.", "Undoped rutile TiO₂ is much too soft here. Its permittivity in r²SCAN+rVV10 is about 270 along a and 440 along c, against a measured 90 and 167 at room temperature, and 115 and 251 at 4 K (Samara and Peercy). So it probably turns polar too readily with strain or dopants. In PBEsol even the stress-free crystal distorts, by its vibration at (½, ½, ¼), which the real one doesn't.", "A ferroelectric cell's permittivity is that of one frozen domain. So a dopant or strain that makes it more polar can lower it here, and yet raise it at room temperature, by bringing the Curie point nearer. No such permittivity has a check against measurements.", "A finer k-mesh moved a soft mode's force constant by up to 0.1 eV/Å² in rutile, anatase and SrTiO₃, which is about 3% of a permittivity of 100, and 30% of one of 1,000. Equivalent axes can differ by as much. Four cases were repeated whole on finer meshes, which moved their gaps by under 1%.", "In the first 63 repeats in Quantum ESPRESSO, with other potentials, PBEsol's 1/ε differed by a median 3%. Soft crystals differed more: KTaO₃'s permittivity was about 330 here and 2,500 there, and BaO's 109 and 75.", "A doped cell is one arrangement, and not an average over them. So the arrangement, and the cell's shape, can decide the sign of a change, and of a trend with the share.", "The learned potential slightly favours polar forms. Of the first 135 cells that were searched again from another seed, two ended lower, by 1 and 4 meV per formula unit. "], "doubts": ["Some of these results are doubtful; see the notes after them."], "mean_static_permittivity": {"PBEsol": 244, "LDA": 204}, "principal_static_permittivities": {"PBEsol": [151, 201, 381], "LDA": [122, 130, 360]}, "optical_permittivity_along_a_b_c": {"PBEsol": [7.01, 6.79, 8.01], "LDA": [7.12, 6.89, 8.07]}, "soft_mode_along_a_b_c_per_cm": {"PBEsol": [26, 26, 77], "LDA": [47, 47, 47]}, "its_share_of_the_ions'_permittivity": {"PBEsol": [0.42, 0.32, 0.47], "LDA": [0.63, 0.46, 0.12]}, "the_cell's_lowest_and_highest_optical_vibration_per_cm": {"PBEsol": [26, 817]}, "gap_eV": {"PBEsol": 1.98, "LDA": 1.96, "HSE06": 3.6, "dielectric-dependent hybrid": 3.25}, "dielectric-dependent_hybrid's_share_of_exact_exchange": 0.136, "space_group": {"r²SCAN+rVV10": "P-1", "PBEsol": "P1, with a polar distortion", "LDA": "P-1"}, "a_b_c_A": {"PBEsol": [4.625, 4.466, 2.991], "LDA": [4.589, 4.43, 2.968]}, "angles_deg": {"PBEsol": [89.9, 88.3, 90.2], "LDA": [90.0, 88.4, 90.0]}, "volume_per_formula_unit_A3": {"PBEsol": 30.88, "LDA": 30.16}, "mean_polar_shift_of_Ti_along_a_b_c_A": {"PBEsol": [0.029, -0.019, 0.013], "LDA": [0.0, 0.0, 0.0]}, "polarisation_of_the_ions'_shifts_by_formal_charges_uC_per_cm2": {"PBEsol": 6.7, "LDA": 0.0}, "as_a_film": {"normal_along_a_b_c": [0.54, 0.0, 0.84], "electrode's_a_c_A": {"PBEsol": [4.466, 3.094], "LDA": [4.43, 3.077]}, "strain_of_a_c_that_sets_the_plane_percent": {"PBEsol": [-3.39, 4.03], "LDA": [-3.22, 4.21]}, "mean_stress_in_the_plane_GPa": {"PBEsol": -7.8, "LDA": -7.8}, "energy_over_the_stress-free_cell_meV_per_formula_unit": {"PBEsol": 34.4, "LDA": 30.6}}, "changes": {"from": "rutile TiO₂ with 1 Sn for Ti in 8 formula units, stress-free", "1000 over the mean static permittivity": {"PBEsol": 0.5, "LDA": 2.0, "methods_agree_on_the_sign": "no"}, "the gap, in eV": {"PBEsol": 0.06, "LDA": 0.09, "HSE06": 0.07, "dielectric-dependent hybrid": 0.04, "methods_agree_on_the_sign": "yes"}}, "notes_on_the_results": {"doubts": ["In r²SCAN+rVV10 and PBEsol a vibration that carries a dipole is so soft that the static permittivity normal to the film is uncertain by more than 20%.", "The cell has a polar distortion in PBEsol but not in r²SCAN+rVV10 and the LDA, so their static permittivities lie on opposite sides of a polar instability.", "The dopants have one of several orientations to the film, the same at every strain. In the stress-free cell, PBEsol's permittivity is 357 normal to this plane, and 209 to 357 over the planes that are equivalent without dopants or distortions.", "In PBEsol a field of 1 MV/cm seems to switch the cell to another polarisation or form, which may even lie slightly lower, so the permittivity between the fields includes that jump, and may not be reversible.", "In PBEsol the cell is polar, so its permittivity may be a frozen ferroelectric's, and far from that at room temperature."]}, "run_times": ["a search with the learned potential PET-MAD, 3 runs (12 to 24 atoms): 31 to 127 s each on 16 vCPUs (AMD EPYC).", "PBEsol relaxation in VASP, 6 runs (12 to 24 atoms): 267 to 433 s each on 16 vCPUs (AMD EPYC, Intel Xeon).", "PBEsol forces on displaced atoms in VASP, 16 runs (24 atoms): 641 to 1,558 s each on 16 vCPUs (AMD EPYC, Intel Xeon).", "r²SCAN+rVV10 relaxation in VASP, 4 runs (12 to 24 atoms): 695 to 1,284 s each on 16 vCPUs (AMD EPYC, Intel Xeon).", "PBEsol permittivity and Born charges by perturbation theory in VASP, 3 runs (24 atoms): 911 to 1,631 s each on 16 vCPUs (AMD EPYC, Intel Xeon).", "r²SCAN+rVV10 forces on displaced atoms in VASP, 12 runs (24 atoms): 471 to 1,068 s each on 16 vCPUs (AMD EPYC, Intel Xeon).", "r²SCAN+rVV10 relaxation under constant forces in VASP, 3 runs (24 atoms): 842 to 1,830 s each on 16 vCPUs (AMD EPYC, Intel Xeon).", "r²SCAN+rVV10 levels on a fine mesh in VASP (24 atoms): 510 s on 16 vCPUs (AMD EPYC).", "PBEsol relaxation under constant forces in VASP, 2 runs (24 atoms): 360 to 654 s each on 16 vCPUs (Intel Xeon).", "PBEsol levels on a fine mesh in VASP, 3 runs (24 atoms): 175 to 264 s each on 16 vCPUs (AMD EPYC, Intel Xeon).", "LDA relaxation in VASP, 3 runs (12 to 24 atoms): 422 to 571 s each on 16 vCPUs (AMD EPYC).", "LDA forces on displaced atoms in VASP, 5 runs (24 atoms): 214 to 1,683 s each on 16 vCPUs (AMD EPYC, Intel Xeon).", "LDA permittivity and Born charges by perturbation theory in VASP (24 atoms): 944 s on 16 vCPUs (Intel Xeon).", "LDA relaxation under constant forces in VASP (24 atoms): 556 s on 16 vCPUs (AMD EPYC).", "LDA levels on a fine mesh in VASP (24 atoms): 424 s on 16 vCPUs (AMD EPYC).", "HSE06 single point in VASP, 2 runs (24 atoms): 549 to 847 s each on 32 vCPUs (AMD EPYC, Intel Xeon).", "dielectric-dependent hybrid single point in VASP (24 atoms): 609 s on 32 vCPUs (Intel Xeon)."]}